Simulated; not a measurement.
{"formula": "Sr2Pd3PtZn4", "space_group": "P-4m2", "property": "Bader charges", "method": {"name": "r²SCAN, with Bader's analysis of the density", "program": "our DFT code", "known_error": "In our tests on over 100 crystals, our DFT code's and VASP's mean charges of an element differed by 0.01 e in the median, and by about 0.3 e at most, in perchlorates, where our DFT code's match a calculation with all the electrons."}, "notes": ["Sites are numbered by element in the order of the structure's list, and are given only where an element's atoms differ by 0.05 e or more.", "A Bader charge is not an oxidation state: in a salt it's usually smaller, and in an alloy it also counts how the atoms share the space.", "Our own script averages the atoms' charges, and gives any maximum of the density on a bond between two like atoms of a non-metal or metalloid to those atoms.", "Electrons between the atoms, as in an electride, count as an atom's unless the density has a maximum there.", "The values leave out spin–orbit coupling."], "values": {"mean_charges_e": {"Sr": 1.43, "Pd": -0.84, "Pt": -1.03, "Zn": 0.18}, "charges_of_unlike_sites_e": {"Pd1": -0.55, "Pd2": -0.99}, "mean_basin_volumes_Å3": {"Sr": 18.4, "Pd": 23.7, "Pt": 24.8, "Zn": 15.8}}, "structure": {"cell": {"a": 4.361, "c": 10.301}, "sites": [["Sr", "2g", 0, 0.5, 0.2421], ["Pd", "1a", 0, 0, 0], ["Pd", "2g", 0, 0.5, 0.6258], ["Pt", "1b", 0.5, 0.5, 0], ["Zn", "1c", 0.5, 0.5, 0.5], ["Zn", "1d", 0, 0, 0.5], ["Zn", "2g", 0, 0.5, 0.8725]], "relaxed_in": "r²SCAN", "starting_structure": "a calculated one from the Alexandria database"}, "ground_state": {"method": "r²SCAN", "program": "our DFT code", "energy_above_hull_meV_per_atom": 34, "magnetic_order": "none"}, "run_times": {"this_property": ["Our DFT code, r²SCAN single point with Bader charges (10 atoms, 432 k-points): 41 s on 4 vCPUs (AMD EPYC)."]}}